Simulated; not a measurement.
{"formula": "LaFe4Si4", "space_group": "I4/m", "property": "Bader charges", "method": {"name": "r²SCAN, with Bader's analysis of the density", "program": "our DFT code", "known_error": "In our tests on over 100 crystals, our DFT code's and VASP's mean charges of an element differed by 0.01 e in the median, and by about 0.3 e at most, in perchlorates, where our DFT code's match a calculation with all the electrons."}, "notes": ["A Bader charge is not an oxidation state: in a salt it's usually smaller, and in an alloy it also counts how the atoms share the space.", "Our own script averages the atoms' charges, and gives any maximum of the density on a bond between two like atoms of a non-metal or metalloid to those atoms.", "Electrons between the atoms, as in an electride, count as an atom's unless the density has a maximum there.", "The remaining notes are on the crystal's structure and ground state.", "r²SCAN puts the magnetic metals Cr, Fe and Co too low in energy beside many of their compounds, so one that has been made can seem unstable, most of all where that element is among its competing phases.", "r²SCAN can give a metal moments that are too large, or that the real one lacks, and can choose the wrong order."], "structure": {"cell": {"a": 7.967, "c": 4.252}, "sites": [["La", "2a", 0, 0, 0], ["Fe", "8h", 0.1098, 0.3972, 0], ["Si", "8h", 0.2131, 0.6662, 0]], "relaxed_in": "r²SCAN", "starting_structure": "a calculated one from the Alexandria database"}, "values": {"mean_charges_e": {"La": 1.5, "Fe": -0.13, "Si": -0.25}, "mean_basin_volumes_Å3": {"La": 21.9, "Fe": 12.2, "Si": 16.1}}, "ground_state": {"method": "r²SCAN", "program": "our DFT code", "energy_above_hull_meV_per_atom": 63, "magnetic_order": "antiferromagnetic"}, "run_times": {"this_property": ["Our DFT code, r²SCAN single point with Bader charges (18 atoms, 350 k-points, spin-polarised): 35 s on 16 vCPUs (AMD EPYC)."]}}